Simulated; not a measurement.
{"formula": "Ni3Pt", "space_group": "P4/mmm", "property": "surface energy and work function", "of": {"face": "(1 0 0)", "termination": "half a plane of Ni, with NiPt at 1.31 Å beneath it as cut"}, "method": {"name": "r²SCAN on a slab", "program": "dft", "known_error": "In our r²SCAN tests on four faces of Fe and Ni, work functions were 0.25 to 1.0 eV too low, and Fe's mean surface energy matched measurement; other magnets' are untested."}, "notes": ["The slab was started in the crystal's magnetic order, and no other was tried at the face.", "The surface stress is rough: in our test on one face of a metal, it went from 0.8 to 1.9 N/m with the mesh and the thickness.", "The moments are sizes, for each element's outermost atoms, however deep those lie. Each is within a sphere whose radius is about 0.4 of its atom's shortest bond, so a change in that bond at the face changes the value by that alone.", "The cut leaves half of one plane on each side, and a face that ends in a whole plane can have very different values.", "The cut breaks 38.6 Ni–Ni (2.45 to 2.63 Å), 22.1 Ni–Pt (2.62 Å) and 5.5 Pt–Pt (2.63 Å) bonds per nm², for the two new faces together.", "The slab is bare and stoichiometric. A learned potential (PET-OMat) chose its cut and starting positions, from which r²SCAN relaxed it. A reconstruction may have been missed, and no other thickness was tried.", "The values leave out spin–orbit coupling.", "The remaining notes are on the crystal's structure and ground state.", "r²SCAN can give a metal moments that are too large, or that the real one lacks, and can choose the wrong order."], "structure": {"cell": {"a": 2.628, "c": 6.896}, "sites": [["Ni", "1a", 0, 0, 0], ["Ni", "2h", 0.5, 0.5, 0.2318], ["Pt", "1b", 0, 0, 0.5]], "relaxed_in": "r²SCAN", "starting_structure": "a calculated one from the Alexandria database", "slab": {"atoms": 32, "thickness_A": 10.5, "surface_cell": {"a": 2.63, "b": 13.79, "gamma": 90.0}}}, "values": {"surface_energy_J_per_m2": 2.14, "work_function_eV": 4.53, "tensile_surface_stress_averaged_over_directions_N_per_m": 1.0, "outer_atoms_move_out_from_slab_middle_A": {"Ni": -0.21}, "moment_within_spheres_of_topmost_atoms_μB": {"Ni": 1.04}, "their_moment_within_spheres_in_the_crystal_μB": {"Ni": 0.83}}, "ground_state": {"method": "r²SCAN", "program": "dft", "energy_above_hull_meV_per_atom": 69, "magnetic_order": "ferromagnetic"}, "notes_on_the_results": {"notes": ["Another cut of this face gives 2.19 J/m², as the mean of its two sides.", "The remaining notes are on the crystal's structure and ground state.", "The crystal lies 69 meV per atom above another structure of this formula, one from the Materials Project in space group Pm-3m."]}, "run_times": {"this_property": ["The learned potential PET-OMat, first guess at the structure, which DFT may not use (4 atoms): 6 s on 4 vCPUs (AMD EPYC).", "The learned potential PET-OMat, screening and relaxations of candidate slabs, 3 runs (at most 96 atoms): from 20 s (1 face) to 2.5 min (14 faces) on 16 vCPUs, summing to 3.2 min.", "r²SCAN relaxation in a fixed cell, 4 runs (spin-polarised, cell with vacuum): from 21 s (8 atoms, 196 k-points, 4 steps) to 2.5 min (32 atoms, 42 k-points, 5 steps) on 16 vCPUs, summing to 5.5 min.", "r²SCAN single point, 4 runs (spin-polarised): from 17 s (8 atoms, 2,100 k-points) to 4.5 min (32 atoms, 84 k-points, cell with vacuum) on 16 vCPUs, summing to 8.3 min.", "r²SCAN single point, 4 runs (spin-polarised): from 36 s (4 atoms, 4,410 k-points) to 3.1 min (4 atoms, 4,704 k-points) on 4 vCPUs (Intel Xeon), summing to 7.7 min.", "Together these used 5.1 vCPU-hours.", "These runs were for 4 cuts of its faces together."]}}